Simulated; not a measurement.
{"reaction": "BMe2(O2CH) → BMe2 + O2CH", "what": "Loss of O2CH from (formato)dimethylborane as a radical, in the gas", "ligands": {"Me": "methyl", "O2CH": "formato"}, "about": "Each species is calculated as one uncharged molecule in vacuum, in its lowest form found, whatever its form in a real solid, liquid or vapour. Molecules are chosen to fill series, and some have never been made.", "series": ["Loss of O2CH from MMe2(O2CH) as a radical, in the gas", "Loss of X from BMe2X as a radical, in the gas"], "method": {"program": "The DFT code, in Gaussian basis sets, with all electrons and scalar relativity (X2C).", "structures": "Shapes, conformers and spins were searched with the learned potential OrbMol-v2. The lowest few of each spin were then relaxed in PBE0-D3(BJ), which also gave the harmonic vibrations. That used x2c-TZVPPall on C and H, and the energies' basis on other atoms.", "energies": "Single points on those structures, each with a search for lower electronic states, in x2c-TZVPPall (quadruple zeta from K on) with added diffuse functions, and with no counterpoise correction. Open shells are unrestricted, and so is a singlet where that lowers it. Each species has the spin that is lowest in ωB97M-V, which is the main method. ωB97M(2) is a double hybrid.", "CCSD(T)": "On restricted Hartree–Fock orbitals, in x2c-TZVPPall, plus MP2's change on going to x2c-QZVPPall with added diffuse functions. Hf to Hg instead have cc-pwCVTZ-PP and cc-pwCVQZ-PP, with core potentials. The valence is correlated, with any shells just under it, and the rest is frozen. It isn't extrapolated to a complete basis. Where CCSD(T)'s reference wasn't Hartree–Fock's lowest determinant, both runs of MP2 kept that reference, by maximum overlap. ", "thermal_terms": "An ideal gas at 1 bar, of rigid rotors with PBE0-D3(BJ)'s unscaled harmonic vibrations. The entropy of modes under about 100 cm⁻¹ is damped by Grimme's formula. Only one conformer counts, so entropies and free energies of floppy molecules are rough. All the methods share these terms, and the spin–orbit shift.", "charges_and_bond_orders": "Intrinsic charges and spin populations come from the DFT code's own form of intrinsic atomic orbitals, and bond orders are Wiberg–Mayer indices in similar orbitals.", "spin_orbit_coupling": "Only degenerate radicals' first-order lowering is counted, from their PBE0 orbitals, or for a free atom from the DFT code's built-in PBE atom."}, "check_against_measurements": "This reaction counts as unchecked, as the check had too few cases like it. On 36 measured main-group bond enthalpies (nearly all to H, halogens or alkyls, and none of them to Ga or In), ωB97M-V is off by a mean of 10 kJ/mol (3.1%), and passes the marks that were set beforehand.", "check_of_the_search": "Of 139 random reactions that were searched again, with 2.5 times the effort and other random starts, 0 of 263 species and 2 of 32 saddles came out over 4 kJ/mol lower. The largest fall in a barrier was 41 kJ/mol (13%). The reaction enthalpies moved by a mean of 0.1 kJ/mol (0.04%). That leaves out 1 whose repeat hadn't ended.", "doubts": ["Some of these results are doubtful; see the notes after them."], "products_less_reactants": {"enthalpy_at_298_K_kJ_per_mol": {"ωB97M-V": 563.1, "PBE0-D3(BJ)": 527.3, "r²SCAN-D4": 500.0, "ωB97M(2)": 559.9, "CCSD(T)": 560.9}, "agreement": "The 5 values agree on its sign. They span 63 kJ/mol, or 11% of ωB97M-V's.", "its_parts_kJ_per_mol": {"ωB97M-V electronic energy": 589.8, "spin–orbit shift": 0.0, "PBE0-D3(BJ) zero-point energy": -32.9, "heating to 298 K": 6.2}, "PBE0-D3(BJ)_entropy_at_298_K_J_per_mol_K": 208, "ωB97M-V_Gibbs_energy_at_1_bar_kJ_per_mol": {"298 K": 501, "500 K": 459, "700 K": 418}, "D3(BJ)_dispersion's_part_of_PBE0's_value_kJ_per_mol": 7.1}, "the_broken_bond_in_PBE0-D3(BJ)": {"ligand": "O2CH", "binds": "by 2 of its 2 possible donor atoms", "distances_Å": {"B–O": [1.631, 1.631]}, "sum_of_those_bonds'_orders": 1.19, "ligand's_intrinsic_charge_e": -0.18, "ligand's_Bader_charge_e": -0.79, "electronic_energy_to_part_the_unrelaxed_fragments_kJ_per_mol": 565, "their_relaxation_afterwards_kJ_per_mol": {"the rest": -6, "the ligand": -5}}, "ceilings_on_the_rate": {"method": "A rough ceiling, as no path was searched: the equilibrium constant, times the rate at which the two products would rejoin if every collision of hard spheres 5 Å across did so, and at most kT/h. A barrier to rejoining, a change of spin or the need to line up makes the real rate lower, perhaps by powers of ten. It's the forward rate alone, in the high-pressure limit, so a small molecule at a reactor's pressure can be far slower, and a surface far faster. The rates aren't checked against measurements, and an error of 10 kJ/mol changes one 8-fold at 300 °C. The methods share their entropies, whose error can be tenfold too, and isn't in the spread.", "200 °C": {"log10_of_the_rate_per_s": {"ωB97M-V": -41.4, "PBE0-D3(BJ)": -37.4, "r²SCAN-D4": -34.4, "ωB97M(2)": -41.0, "CCSD(T)": -41.2}, "spread_across_methods_in_powers_of_ten": 7.0, "in_ωB97M-V": {"set_by": "the products' parting", "ΔH_kJ_per_mol": 564, "log10_of_the_prefactor_of_exp(−ΔH/RT)_per_s": 20.8}}, "300 °C": {"log10_of_the_rate_per_s": {"ωB97M-V": -30.6, "PBE0-D3(BJ)": -27.3, "r²SCAN-D4": -24.8, "ωB97M(2)": -30.3, "CCSD(T)": -30.4}, "spread_across_methods_in_powers_of_ten": 5.8, "in_ωB97M-V": {"set_by": "the products' parting", "ΔH_kJ_per_mol": 564, "log10_of_the_prefactor_of_exp(−ΔH/RT)_per_s": 20.8}}, "400 °C": {"log10_of_the_rate_per_s": {"ωB97M-V": -23.0, "PBE0-D3(BJ)": -20.2, "r²SCAN-D4": -18.1, "ωB97M(2)": -22.8, "CCSD(T)": -22.8}, "spread_across_methods_in_powers_of_ten": 4.9, "in_ωB97M-V": {"set_by": "the products' parting", "ΔH_kJ_per_mol": 563, "log10_of_the_prefactor_of_exp(−ΔH/RT)_per_s": 20.7}}}, "species": [{"species": "BMe2(O2CH)", "name": "(formato)dimethylborane", "formula": "C3H7BO2", "spin": "singlet", "starts_relaxed": {"by the learned potential": 24, "by DFT, until clearly higher": 1}, "in_PBE0-D3(BJ)": {"bonds_to_the_centre": [{"ligand": "Me", "count": 2, "distances_Å": {"B–C": 1.572}, "bond_order": 1.0, "relaxed_force_constant_N_per_m": 369, "ligand's_intrinsic_charge_e": -0.15}, {"ligand": "O2CH", "count": 1, "binds": "by 2 of its 2 possible donor atoms", "distances_Å": {"B–O": [1.631, 1.631]}, "sum_of_those_bonds'_orders": 1.19, "ligand's_intrinsic_charge_e": -0.18}], "angles_degrees": {"C–B–C": [122], "C–B–O": [112], "O–B–O": [80]}, "centre's_charge_e": {"intrinsic": 0.47, "Bader": 2.09}, "dipole_moment_D": 1.6, "highest_filled_level_eV": -8.72, "orbital_gap_eV": 7.79, "zero_point_energy_kJ_per_mol": 269.6, "entropy_at_298_K_J_per_mol_K": 330, "strongest_harmonic_infrared_bands_[cm⁻¹,km/mol]": [[812, 84], [1082, 105], [1354, 120], [1654, 204], [3120, 75]], "atoms_Å": "B 0.000 0.000 0.000; C -1.405 -0.586 -0.392; H -1.663 -1.426 0.259; H -1.453 -0.938 -1.426; H -2.184 0.170 -0.260; C 0.302 0.566 1.435; H -0.379 1.388 1.672; H 1.324 0.936 1.547; H 0.142 -0.207 2.191; O 0.600 0.966 -1.170; C 1.421 0.027 -1.344; O 1.220 -0.932 -0.552; H 2.213 0.042 -2.093"}}, {"species": "BMe2", "name": "dimethylboron", "formula": "C2H6B", "spin": "doublet", "⟨S²⟩_in_ωB97M-V": 0.751, "starts_relaxed": {"by the learned potential": 16, "by DFT, until clearly higher": 1}, "in_PBE0-D3(BJ)": {"bonds_to_the_centre": [{"ligand": "Me", "count": 2, "distances_Å": {"B–C": 1.544}, "bond_order": 1.09, "relaxed_force_constant_N_per_m": 382, "ligand's_intrinsic_charge_e": -0.12}], "angles_degrees": {"C–B–C": [129]}, "centre's_charge_e": {"intrinsic": 0.25, "Bader": 1.37}, "centre's_intrinsic_spin_population": 0.91, "dipole_moment_D": 1.06, "highest_filled_level_eV": -4.94, "orbital_gap_eV": 4.09, "zero_point_energy_kJ_per_mol": 193.3, "entropy_at_298_K_J_per_mol_K": 291, "strongest_harmonic_infrared_bands_[cm⁻¹,km/mol]": [[1009, 20], [1174, 29], [1328, 125], [1450, 16], [3056, 39]], "atoms_Å": "B 0.000 0.000 0.000; C -0.591 -1.391 -0.316; H -1.678 -1.278 -0.183; H -0.285 -2.186 0.365; H -0.435 -1.714 -1.353; C 0.295 1.178 -0.953; H -0.325 1.179 -1.859; H 1.333 1.023 -1.287; H 0.269 2.165 -0.491"}}, {"species": "O2CH", "name": "the neutral radical of the formato ligand", "formula": "CHO2", "smiles": "[O]C=O", "spin": "doublet", "⟨S²⟩_in_ωB97M-V": 0.756}], "notes_on_the_results": {"doubts": ["CCSD(T) is unsure for O2CH, whose T1 diagnostic is 0.050.", "The DFT code warned of O2CH in CCSD(T) (other roots, reference not lowest), so that method's value is less sure."]}, "run_times": ["search over shapes, conformers and spins, with the learned potential OrbMol-v2, 3 runs (4 to 13 atoms): 10 to 38 s each on 4 vCPUs (AMD EPYC).", "PBE0-D3(BJ) relaxations and vibrations, in the DFT code, 3 runs (4 to 13 atoms): 54 to 82 s each on 4 vCPUs (AMD EPYC).", "single points in four functionals, with PBE0's charges and bond orders, in the DFT code, 3 runs (4 to 13 atoms): 21 to 88 s each on 4 vCPUs (AMD EPYC).", "CCSD(T) in a triple-zeta basis, and MP2 in a quadruple-zeta one, in the DFT code (13 atoms): 50 s on 16 vCPUs (AMD EPYC).", "CCSD(T) in a triple-zeta basis, and MP2 in a quadruple-zeta one, in the DFT code (9 atoms): 32 s on 8 vCPUs (AMD EPYC).", "CCSD(T) in a triple-zeta basis, and MP2 in a quadruple-zeta one, in the DFT code, 2 runs (4 atoms): 28 to 47 s each on 4 vCPUs (AMD EPYC, Intel Xeon).", "PBE0-D3(BJ) single points of the two unrelaxed fragments, in the DFT code (9 atoms): 7 s on 4 vCPUs (AMD EPYC)."]}